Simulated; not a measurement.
{"material": "amorphous Ni₅₀W₂₈B₂₂", "nominal_atomic_percent": {"B": 22.0, "Ni": 50.0, "W": 28.0}, "how_its_cells_were_made": "The learned potential PET-MAD-S 1.6 cooled 6 melts of about 100 atoms (starting temperature 4000 to 4200 K) at 110 to 120 K/ps, with its pressure corrected to DFT's, to 45% of their starting temperature, and then to 300 K in a few ps. VASP, in r²SCAN at one k-point, without spin, then relaxed each glass's atoms and volume at 0 K. So fast a quench leaves more disorder than a real glass has, and the composition may really crystallise or unmix.", "cell": "Number 4 of 6. One cell's values scatter about the glass's.", "atoms_in_the_cell": {"B": 22, "Ni": 50, "W": 28}, "structure": {"method": "A learned potential's quench, relaxed in r²SCAN by VASP.", "cubic_cell_side_angstrom": 10.332, "positions_angstrom": {"B": [[4.46, 9.11, 6.57], [5.58, 0.99, 3.07], [1.01, 5.82, 0.84], [7.8, 5.64, 3.62], [1.2, 10.12, 3.27], [2.32, 5.92, 4.0], [1.57, 4.85, 6.95], [8.67, 4.01, 5.74], [1.54, 7.23, 4.85], [7.16, 1.53, 3.72], [8.99, 3.53, 8.79], [3.14, 9.61, 7.77], [6.6, 1.36, 7.48], [4.04, 2.35, 5.42], [8.01, 8.75, 10.28], [5.68, 4.71, 7.05], [0.68, 1.71, 6.74], [9.54, 6.59, 8.48], [0.89, 9.06, 1.66], [8.08, 1.2, 0.16], [1.19, 9.7, 10.2], [6.14, 6.09, 0.35]], "Ni": [[3.99, 5.96, 10.23], [8.62, 1.16, 2.29], [3.34, 0.78, 6.45], [4.28, 5.87, 3.96], [3.33, 9.88, 9.73], [2.31, 0.07, 1.56], [4.26, 4.36, 5.7], [6.68, 4.83, 5.18], [7.36, 2.44, 5.57], [0.61, 4.44, 2.52], [2.48, 8.8, 5.98], [1.57, 0.65, 8.2], [2.27, 3.01, 6.28], [4.41, 4.36, 1.85], [0.33, 8.81, 4.6], [9.55, 9.4, 2.65], [3.89, 2.03, 1.63], [1.2, 1.46, 0.08], [7.35, 7.62, 1.52], [9.23, 2.53, 6.98], [0.08, 9.98, 6.68], [7.14, 10.05, 1.09], [8.95, 5.86, 5.17], [6.43, 6.99, 4.05], [7.53, 4.5, 10.1], [9.84, 4.92, 7.27], [2.76, 6.31, 6.15], [7.48, 4.18, 7.46], [7.86, 6.81, 9.66], [2.67, 5.82, 2.08], [9.59, 10.18, 0.42], [4.75, 8.67, 4.58], [1.48, 8.63, 8.47], [6.38, 8.57, 7.4], [9.54, 1.17, 8.83], [0.89, 5.18, 5.06], [8.07, 0.35, 6.86], [8.63, 7.46, 3.48], [5.05, 0.11, 8.01], [3.84, 7.69, 8.16], [0.11, 3.0, 4.93], [6.55, 5.16, 2.2], [1.34, 0.94, 5.03], [5.37, 1.04, 10.19], [7.25, 10.29, 9.07], [5.21, 2.68, 7.21], [7.83, 6.6, 7.2], [7.29, 2.36, 9.06], [5.83, 6.02, 8.61], [9.92, 5.11, 9.77]], "W": [[3.61, 4.62, 8.08], [10.12, 7.7, 0.18], [6.94, 9.47, 3.48], [3.45, 0.71, 3.82], [1.61, 6.13, 8.83], [6.66, 2.5, 1.49], [0.51, 7.02, 2.73], [0.88, 1.93, 2.59], [0.23, 7.3, 6.62], [4.7, 9.75, 1.69], [2.69, 3.49, 3.75], [8.52, 3.5, 3.4], [9.02, 8.78, 8.26], [9.49, 2.91, 0.62], [4.9, 7.19, 2.0], [2.71, 8.37, 3.26], [2.52, 7.84, 0.55], [5.71, 0.6, 5.42], [5.22, 6.77, 6.21], [5.62, 8.35, 9.92], [3.43, 2.04, 9.01], [2.21, 3.91, 0.4], [5.42, 3.07, 3.81], [0.97, 3.19, 8.54], [8.24, 8.54, 5.62], [8.9, 5.55, 1.62], [9.18, 0.68, 4.63], [5.2, 3.71, 9.96]]}}, "density": {"method": "The volume that VASP's r²SCAN gave after the learned potential's quench.", "known_error": "Against 31 measured amorphous metals it was 3% high on average, and its root-mean-square error in a change was 9%.", "g_per_cm3": 12.5}, "resistivity": {"method": "Calculated by the Kubo–Greenwood formula, in r²SCAN without spin, by our plane-wave PAW DFT code, at 500 eV on a shifted 3×3×3 mesh. The formula's delta function is broadened to a half-width of 0.1 eV at 1/e of its height. The conductivity is averaged over the axes. The structure is VASP's relaxed one, with no thermal motion, so the temperature enters only by the Fermi function. Spin–orbit coupling, localisation beyond the cell, and a real sample's impurities, voids and surfaces are left out.", "known_error": "It narrowly missed our bar on 93 measured amorphous metals with under 40% of Mn, Fe and Co. It was about 10% low on average, and the root-mean-square error of the logarithm was 26% (32% among films), against 53% for one constant. By a split made afterwards, the 71 that are based on transition metals give 21% against 28%, with 83% of clearly different pairs in the right order, where our bar is 85%. All ten that measure over 300 µΩ cm came out at 0.4 to 0.7 of that. Only one of the 93 held nitrogen, and none was a boride or phosphide of an early transition metal.", "at_300_k_microohm_cm": 159.0, "at_other_broadenings_microohm_cm": {"0.05 eV": 164.0, "0.2 eV": 158.0, "0.4 eV": 153.0}, "notes_on_the_results": {"cautions": ["Among the checked alloys that were calculated at 100 to 200 µΩ cm, one constant did as well as this method (22%), so a small difference from another such alloy may not be real."]}}, "density_of_states": {"method": "Our sums over the same levels, in r²SCAN without spin, by our plane-wave PAW DFT code, each broadened by exp(−x²/s²) with s = 0.15 eV, and counting both spins.", "known_error": "It wasn't checked against measurements. A measured Sommerfeld coefficient is larger than the bare one, by the electrons' coupling to vibrations and spins.", "at_the_fermi_level_per_ev_and_atom": 0.62}, "run_times": ["r²SCAN ground state and Kubo–Greenwood sums in our DFT code (100 atoms): 159 s on 16 vCPUs (AMD EPYC)."]}